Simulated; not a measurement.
{"formula": "Cs7Au5O2", "space_group": "Immm", "property": "phonon spectrum", "method": {"name": "harmonic phonons by finite displacements in r²SCAN", "program": "The DFT code for the forces and phonopy 4.13 for the interpolation, with our own scripts for the force constants and sums", "known_error": "In our tests of r²SCAN on insulators without moments, the highest optical frequency at Γ, without any longitudinal shift, was typically 1.3% from the measured one (91 crystals) and the entropy at 298 K 1.2% (62), with nine in ten within about 6 and 4%, but one soft polar mode was 30% too low."}, "notes": ["The force constants are from frozen waves at 5 distinct wavevectors, on a superlattice that is at least 12 Å across.", "The LO–TO splitting is from Born charges and ε∞ found by perturbation theory with r²SCAN.", "The sums over the modes are given whether or not the crystal survives to each temperature, and leave out anharmonicity and thermal expansion.", "An instability between the calculated wavevectors could be missed, as could a weak one to a uniform strain.", "The Debye temperature is that of a Debye spectrum with the same mean frequency, and can lie far from the usual one, which rests on the sound waves.", "The dispersion's lines are in the reciprocal axes of the conventional cell, and run from Γ up to the wave that doubles the primitive cell. A point with * is interpolated, which is least sure for the lowest branches, and can make a real mode imaginary. At ζ = 0 the longitudinal modes have their shift for that direction.", "Wavevectors q are in the reciprocal axes of the conventional cell.", "The values leave out spin–orbit coupling.", "The remaining notes are on the crystal's structure and ground state.", "In an intermetallic compound, boride, carbide or silicide of a transition metal, the gap in r²SCAN can be too wide as well as too narrow.", "With spin–orbit coupling a gap in r²SCAN is usually too narrow, so it needn't be nearer the real one than the gap without."], "structure": {"cell": {"a": 6.03, "b": 9.663, "c": 17.235}, "sites": [["Cs", "2a", 0, 0, 0], ["Cs", "4h", 0, 0.2093, 0.5], ["Cs", "8l", 0, 0.2801, 0.1687], ["Au", "2d", 0.5, 0, 0.5], ["Au", "4i", 0, 0, 0.3133], ["Au", "4j", 0.5, 0, 0.1467], ["O", "4g", 0, 0.2918, 0]], "relaxed_in": "r²SCAN", "starting_structure": "a measured one from the Crystallography Open Database"}, "values": {"has_imaginary_modes": false, "highest_frequency_cm-1": 562, "optical_frequencies_at_gamma_cm-1": [18, 19, 24, 27, 28, 31, 31, 33, 35, 37, 38, 39, 40, 42, 45, 45, 45, 46, 47, 52, 53, 56, 56, 57, 64, 65, 65, 67, 68, 81, 82, 86, 98, 155, 194, 241, 264, 504, 562], "frequencies_at_zone_boundary_cm-1": {"q = (0, 0, 1)": [11, 19, 21, 21, 21, 24, 24, 28, 29, 31, 31, 32, 32, 34, 35, 40, 40, 43, 43, 44, 50, 51, 53, 57, 58, 59, 59, 61, 65, 66, 68, 70, 80, 86, 92, 98, 155, 191, 241, 282, 503, 562], "q = (0, 1/2, 1/2)": [15, 16, 16, 17, 21, 22, 27, 29, 31, 32, 34, 35, 35, 36, 38, 40, 41, 44, 44, 45, 50, 52, 54, 55, 56, 58, 61, 63, 65, 68, 69, 73, 84, 85, 93, 95, 155, 197, 241, 268, 545, 552], "q = (1/2, 1/2, 0)": [16, 20, 24, 26, 27, 28, 29, 29, 29, 30, 31, 33, 33, 37, 38, 38, 46, 46, 47, 47, 54, 55, 56, 57, 58, 58, 58, 64, 65, 65, 73, 74, 77, 85, 90, 103, 197, 218, 268, 281, 534, 551], "q = (1/2, 0, 1/2)": [19, 22, 23, 24, 25, 25, 28, 29, 30, 33, 34, 35, 35, 36, 38, 38, 41, 44, 45, 45, 49, 52, 53, 57, 57, 58, 60, 62, 64, 64, 67, 69, 78, 87, 94, 103, 198, 216, 268, 283, 502, 562]}, "dispersion_cm-1": {"(ζ, 0, 0)": {"ζ = 0": [0, 0, 0, 19, 20, 24, 27, 28, 31, 32, 33, 35, 37, 38, 39, 40, 43, 45, 45, 45, 46, 47, 53, 56, 56, 57, 64, 65, 65, 65, 67, 68, 81, 82, 93, 98, 155, 194, 256, 264, 504, 562], "ζ = 1/2*": [18, 22, 23, 24, 24, 25, 27, 32, 32, 32, 33, 34, 37, 37, 37, 37, 39, 46, 47, 48, 48, 49, 51, 57, 58, 59, 61, 63, 63, 64, 67, 68, 79, 86, 94, 103, 198, 216, 269, 283, 502, 562], "ζ = 1": [11, 19, 21, 21, 21, 24, 24, 28, 29, 31, 31, 32, 32, 34, 35, 40, 40, 43, 43, 44, 50, 51, 53, 57, 58, 59, 59, 61, 65, 66, 68, 70, 80, 86, 92, 98, 155, 191, 241, 282, 503, 562]}, "(0, ζ, 0)": {"ζ = 0": [0, 0, 0, 18, 19, 24, 27, 28, 31, 31, 34, 35, 37, 38, 39, 42, 43, 45, 45, 45, 46, 47, 52, 53, 56, 57, 57, 64, 65, 67, 68, 75, 81, 82, 86, 109, 155, 194, 241, 264, 531, 562], "ζ = 1/2*": [13, 16, 16, 20, 20, 23, 27, 30, 30, 32, 32, 35, 35, 36, 37, 40, 43, 44, 45, 45, 50, 54, 55, 55, 55, 58, 61, 62, 66, 69, 69, 73, 85, 85, 92, 95, 155, 196, 242, 268, 544, 554], "ζ = 1": [11, 19, 21, 21, 21, 24, 24, 28, 29, 31, 31, 32, 32, 34, 35, 40, 40, 43, 43, 44, 50, 51, 53, 57, 58, 59, 59, 61, 65, 66, 68, 70, 80, 86, 92, 98, 155, 191, 241, 282, 503, 562]}, "(0, 0, ζ)": {"ζ = 0": [0, 0, 0, 18, 19, 24, 27, 28, 31, 31, 33, 35, 37, 39, 39, 40, 43, 45, 45, 46, 47, 47, 52, 56, 56, 57, 58, 64, 65, 65, 67, 68, 81, 86, 92, 98, 155, 194, 241, 284, 504, 562], "ζ = 1/2*": [8, 12, 17, 18, 20, 26, 26, 28, 28, 30, 31, 33, 36, 36, 37, 39, 43, 44, 45, 45, 48, 51, 51, 57, 57, 57, 59, 62, 65, 66, 67, 69, 80, 86, 92, 98, 155, 193, 241, 283, 504, 562], "ζ = 1": [11, 19, 21, 21, 21, 24, 24, 28, 29, 31, 31, 32, 32, 34, 35, 40, 40, 43, 43, 44, 50, 51, 53, 57, 58, 59, 59, 61, 65, 66, 68, 70, 80, 86, 92, 98, 155, 191, 241, 282, 503, 562]}}, "density_of_states": {"bin_width_cm-1": 40, "percent_of_modes": [37, 41, 8, 0, 4, 1, 4, 0, 0, 0, 0, 0, 1, 2, 1]}, "mean_frequency_cm-1": 88, "mean_frequency_by_element_cm-1": {"Cs": 55, "Au": 44, "O": 318}, "debye_temperature_of_the_mean_frequency_K": 169, "widest_gap_cm-1": 218, "branch_groups": [{"branches": 36, "range_cm-1": [0, 109], "kinetic_energy_percent": {"Cs": 58, "Au": 41}}, {"branches": 2, "range_cm-1": [155, 218], "kinetic_energy_percent": {"O": 96}}, {"branches": 2, "range_cm-1": [241, 284], "kinetic_energy_percent": {"O": 95}}, {"branches": 2, "range_cm-1": [502, 562], "kinetic_energy_percent": {"O": 94}}], "zero_point_energy_meV_per_atom": 16.4, "vibrational_free_energy_meV_per_atom": {"50 K": 12, "100 K": -2, "200 K": -44, "298 K": -99, "600 K": -309, "1000 K": -648}, "vibrational_entropy_J_per_K_mol_atoms": {"50 K": 18.8, "100 K": 32.7, "200 K": 48.3, "298 K": 57.8, "600 K": 74.9, "1000 K": 87.6}, "isochoric_heat_capacity_J_per_K_mol_atoms": {"50 K": 18.2, "100 K": 21.5, "200 K": 23.4, "298 K": 24.1, "600 K": 24.7, "1000 K": 24.9}, "isochoric_specific_heat_at_298_K_J_per_g_K": 0.173, "mean_on_site_force_constant_N_per_m": {"Cs": 27, "Au": 52, "O": 119}, "rms_displacement_along_one_axis_at_298_K_Å": {"Cs": 0.187, "Au": 0.213, "O": 0.148}, "rms_displacement_along_one_axis_at_0_K_Å": {"Cs": 0.053, "Au": 0.052, "O": 0.069}, "rms_displacement_by_axis_at_298_K_Å": {"Cs": {"a": 0.189, "b": 0.178, "c": 0.193}, "Au": {"a": 0.239, "b": 0.184, "c": 0.211}, "O": {"a": 0.151, "b": 0.119, "c": 0.17}}}, "ground_state": {"method": "r²SCAN", "program": "dft", "energy_above_hull_meV_per_atom": 0, "magnetic_order": "none"}, "notes_on_the_results": {"notes": ["The optical frequencies at Γ are without the shift of the longitudinal modes, which takes none above the highest.", "The zone's boundary is listed only where a wave doubles the cell. The softest mode there has 70% of its kinetic energy on Au and 28% on Cs, and moves the atoms mostly along a. Au moves furthest."]}, "run_times": {"this_property": ["r²SCAN single point, 65 runs: from 17 s (14 atoms, 64 k-points) to 51 s (28 atoms, 32 k-points) on 16 vCPUs (AMD EPYC), summing to 39 min.", "r²SCAN DFPT permittivity and Born charges with their ground state (14 atoms, 48 k-points, further k-points of its own for the field's response): 59 s on 16 vCPUs (AMD EPYC).", "phonopy, phonon spectrum and thermal properties from given force constants (14 atoms): 5 s on 4 vCPUs (AMD EPYC).", "phonopy, phonon density of states from given force constants (14 atoms): 3 s on 4 vCPUs (AMD EPYC).", "phonopy, phonon dispersion from given force constants (14 atoms): 2 s on 4 vCPUs (AMD EPYC).", "Together these used 11 vCPU-hours."]}}